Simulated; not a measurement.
{"formula": "NpSn2Cl8", "space_group": "C2/m", "property": "refractive index and optical absorption", "method": {"name": "r²SCAN+rVV10 by independent particles, moved to HSE06's gap, without excitons, local fields, phonons or spin–orbit coupling", "program": "dft", "known_error": "We have no test on magnets, and in our tests on 54 other crystals with direct gaps over 1.2 eV, it missed the refractive index measured below the gap by 3% on average."}, "notes": ["Spin–orbit coupling, which is left out, splits a partly filled f shell, and may change the gap and this spectrum markedly.", "The onsets share the error of HSE06's gap. We have no test on such magnets, and in our tests on four magnetic dioxides of actinides HSE06 missed the measured gap by 0.3 eV on average.", "Coordinates of k are in the reciprocal axes of the conventional cell.", "The remaining notes are on the crystal's structure and ground state.", "A partly filled 5f shell has several states in r²SCAN, and a calculation can end in one that is up to 0.1 eV per atom above the lowest, with another gap and another ranking of the magnetic orders.", "The ground state's moments on neptunium are the spins alone, without the orbital moments that spin–orbit coupling brings. The real moments on neptunium, and their order, may be quite different, or they may vanish.", "r²SCAN puts the filled 5f levels of neptunium too high and the empty ones too low, so the real gap may be much wider than r²SCAN's, as it was by 1.5 to 2 eV in our tests of three dioxides.", "With spin–orbit coupling a gap in r²SCAN+rVV10 is usually too narrow, so it needn't be nearer the real one than the gap without.", "r²SCAN+rVV10 can choose the wrong magnetic order, or give one to a crystal that really has none."], "caution": "The crystal's structure or ground state is in some doubt; see the notes after the results.", "values": {"refractive_index_at_long_wavelengths": 2.03, "electronic_permittivity": 4.1, "refractive_index_at_589_nm": 2.12, "refractive_index_at_589_nm_by_polarisation": {"along b": 2.08, "at 42° from c": 2.09, "at 24° from a": 2.17}, "birefringence_at_long_wavelengths": 0.08, "birefringence_at_589_nm": 0.092, "abbe_number": null, "onset_of_direct_absorption_at_1_per_μm_eV": 2.8, "onset_above_band_gap_eV": 0.18, "onset_of_direct_absorption_at_10_per_μm_eV": 3.33, "direct_absorption_at_589_nm_per_μm": 0, "efficiency_of_an_ideal_solar_cell_0.5_μm_thick_by_direct_absorption_percent": 7.0}, "structure": {"cell": {"a": 11.882, "b": 8.881, "c": 6.352, "beta": 107.87}, "sites": [["Np", "2a", 0, 0, 0], ["Sn", "4i", 0.3443, 0, 0.5659], ["Cl", "4i", 0.1245, 0, 0.7387], ["Cl", "4i", 0.4239, 0, 0.2182], ["Cl", "8j", 0.1487, 0.2003, 0.2432]], "relaxed_in": "r²SCAN+rVV10", "starting_structure": "a calculated one from the Alexandria database"}, "ground_state": {"method": "r²SCAN+rVV10", "program": "dft", "energy_above_hull_meV_per_atom": 61, "magnetic_order": "ferromagnetic", "kind_of_order_is_decided_in_this_method": false}, "notes_on_the_results": {"notes": ["Every transition is moved up by 1.15 eV, which makes the least direct gap 2.62 eV, as in HSE06. That is also its band gap.", "The transition across r²SCAN+rVV10's least direct gap, at the zone-boundary point k = (1, 0, −0.5), is forbidden or nearly so: its Kane energy 2|p|²/m is under 0.01 eV. The first transition at that point whose mean Kane energy is 1 eV or more lies 1.91 eV higher.", "The polarisations' onsets lie close together: their spread, from where one reaches 1 per μm to where all do, is 0.08 eV.", "Up to 10 eV, the mean ε₂, smoothed by 0.1 eV, has peaks of 1.3 at 3.4 eV, 1.4 at 4.2 eV and 5.6 at 6.6 eV.", "The mean index rises by 0.0937 from 656 to 486 nm, for an Abbe number of 11.9, which doesn't count, since the crystal absorbs at or near those wavelengths.", "Sunlight (AM1.5G) offers 4.8 mA/cm² above the band gap of 2.62 eV, of which a film 500 nm thick on a mirror, with no reflection at its front, absorbs 3.3. With only the radiative loss of a perfect absorber with that gap, a film's efficiency would be 7.0%.", "In a magnet one shift for all transitions is crude, and those within an ion's own shell, which colour many such crystals, are missing. Local fields would lower the index and the absorption most for light polarised perpendicular to its layers. In our tests on four layered semiconductors, that index less the one within the layers was 0.2 to 0.6 too high, so a large birefringence may be half the real one, and a small one many times too small or of the wrong sign. With Np, spin–orbit coupling could lower the edge by anything from almost nothing to about 1.2 eV, and no value from this spectrum is corrected for that. If p, d or f levels of Np form a band edge, spin–orbit coupling mixes them, which can brighten a weak or forbidden transition, though not one that parity forbids. r²SCAN+rVV10 misplaces the f levels of Np, so the transitions from or to them are unreliable.", "The remaining notes are on the crystal's structure and ground state.", "The magnetic order is undecided, since the lowest states are too close to rank with confidence.", "The gap depends on the order: in r²SCAN+rVV10 and on the same k-points, another state, with opposed spins and no net moment, has a gap that is 0.06 eV wider."]}, "run_times": {"this_property": ["HSE06 single point with band energies, 2 runs (11 atoms, 30 k-points, bands at 4 k-points, spin-polarised): 5.0 to 8.0 min each on 16 vCPUs (Intel Xeon).", "PBEsol+U single point, 2 runs (11 atoms, 9 k-points, spin-polarised): 5 to 18 s each on 4 vCPUs (Intel Xeon).", "PBEsol+U search for the lowest filling of the orbitals (11 atoms, 9 k-points, spin-polarised, light settings): 26 s on 4 vCPUs (Intel Xeon).", "r²SCAN+rVV10 single point with independent-particle optics, 2 runs (11 atoms, 120 k-points, spin-polarised): 92 s (1 k-point for the optics, 30 empty bands) and 8.2 min (69 empty bands, k·p interpolation between the k-points) on 16 vCPUs (Intel Xeon).", "Together these used 6.1 vCPU-hours."]}}